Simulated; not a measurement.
{"title": "A matched pair for the selective deposition of Al: AlHMe₂, with BuSH as the inhibitor, on TiN(100) and on Si₃N₄", "precursor": "AlHMe₂ [hydridodimethylaluminium]", "inhibitor": "BuSH [butanethiol]", "co-reactant": "H₂ [hydrogen]", "series": ["Selective deposition: each precursor, after BuSH [butanethiol], on two surfaces. The first is bare TiN(100), and the second is amorphous Si₃N₄ with 4.3 NH₂ and 4.3 NH per nm²"], "method": "Plane-wave PAW DFT, on periodic slabs. Learned potentials quenched any glass and proposed the poses and paths, and r²SCAN+rVV10 refined the lowest, so it gives the structures, bond lengths and charges. The other functionals' energies are single points on those structures, with hybrids only where the slab has a gap. A lower pose or path may exist, and only a few sorts of first reaction were searched. On a layer those were up to three sorts at what is left of the surface, and one attack on the inhibitor.", "known_errors": "Such calculations failed our test of whether they predict a measured selectivity. A kinetic rule, which we fixed beforehand, turned their energies into a call of growth on one surface, on the other, or with no selectivity. It was right for 22 of 50 published cases (44%), where always saying “no selectivity” is right for 25. Of the 25 selective cases it got 6 and had 3 backwards, and it called 9 of the other 25 selective. Where all the functionals agreed it was right for 19 of 38. On 24 further cases it got 11, as does that same guess. This tests the slabs, the energies and that rule together, and says nothing of any one energy's accuracy. The simpler comparisons of rates that are given here weren't tested themselves, and neither they nor the methods' agreement should be read as a forecast of whether or where a film grows. Each surface is one small, ideal patch, which is taken to stay as it is. A rate is that of the most reactive site that was found, however scarce, so a face with few such sites can seem as reactive as one with many. Steps, grain boundaries, dirt, later reactions, the precursor's decomposition in the gas and the growth of nuclei are left out, so a ratio of first steps' rates isn't a film's selectivity. This method's transition states missed our check against measurements: r²SCAN+rVV10 put 18 of 19, mostly of small molecules on silicon and metals, lower against the gas than experiments do, and was off by 0.38 eV on average (76% of their mean size, or 3.7 decades in a rate at 250 °C), and rev-vdW-DF2 by 0.30 eV (59%). A second check judged r²SCAN+rVV10's mean errors by pass marks that we fixed beforehand. Its measurements are mostly of small molecules, and its desorptions mostly of weakly bound ones, near 200 K. The 55 free-energy barriers to desorption from metals were 22% off, mostly too high, which passes, but is no better than guessing one value for all (rev-vdW-DF2 was 30% off, mostly too low, and misses). Without Au and Ag r²SCAN+rVV10's error is 32%, which would miss. The 31 on bare oxides and graphite were 18% off, which passes (rev-vdW-DF2 was 29% off, and misses). The 20 prefactors of desorption were 1.5 decades off, mostly too high, which only just passes, but is no better than guessing one value for all. The 16 free-energy barriers to a first reaction on metals were 26% off, mostly too low, which misses (rev-vdW-DF2 was 26% off, mostly too low, and misses). The 14 free-energy barriers to a layer's decomposition on metals were 51% off, mostly too high, which misses, and is no better than guessing one value for all (rev-vdW-DF2 was 50% off, and misses). The worst was four times too high, in a perfect layer that left its fragments no free site, and 3 more layers gave no value. The 10 chances that a precursor reacts at a collision were 4.2 decades off, too high in 8, which misses, and is no better than guessing one value for all (rev-vdW-DF2 was 4.0 decades off, too high in 8, and misses). About half of those references are our estimates from the dose that saturates a face, whereas the calculation is for its best site. The 12 chances that H₂ or CH₄ reacts at a collision with a metal were 1.6 decades off, too high in 12, which passes (rev-vdW-DF2 was 1.0 decades off, too high in 10, and passes). The 43 full layers' densities were 27% off, which misses. On metals the outcome was right for 42 of 43 molecules that react on heating, and 18 of 27 that leave whole, which misses. Another 5 of its slowest cases hadn't ended. No rate was checked for a precursor of Mo, Ru or Hf, on a native oxide, or for any precursor on a layer. The Si₃N₄ slab isn't in its lowest form. The values here count from the slab as it was prepared, unless they say otherwise.", "definitions": "Energies are electronic ones, in eV, with no zero-point term. A binding energy, a top and a reaction energy count from the surface and the molecule apart, and are negative where they lie lower. A reaction's top is its highest saddle, or what stands in for one, and its products may lie higher still. Its barrier is that top above the whole molecule's bound state, as it's given. No barrier was searched between that state and the gas or a path's start, so the desorption barrier is taken as the binding's size. A reaction's values are those of the site where its path was followed, and its product may lie lower at another. A table of the fastest reaction's rates takes each method's own fastest at each temperature. But on a layer each reaction's way in from the gas was followed too, and gives the top where it's the harder step. A layer's loss counts from the intact layer, with any co-reactant apart. It's that of one of the better-held molecules, so a weaker one may go sooner, and the last ones later. A method that has no value for it is given r²SCAN+rVV10's in the fates. Those and the uptakes are a freshly dosed layer's, before any co-reactant. A star marks what is bound to the surface, and ·H a molecule or ligand that has taken up a hydrogen.", "rates": {"about": "Rates are by transition-state theory, from each named method's energies on r²SCAN+rVV10's structures, with a value for each temperature. The spread is the range of the methods' logarithms. rev-vdW-DF2 and optB88-vdW are close kin, so their agreement shows little. Gases are ideal, with their translation, rigid rotation, symmetry number and spin. Calculated vibrations are r²SCAN+rVV10's harmonic ones, of the whole molecule and of the surface's light atoms that it engages. A small imaginary one counts as real, and any under 50 cm⁻¹ is raised to that. Estimated vibrations come from a rule of ours, which turns a gas's rigid motions into soft vibrations and is fitted to calculated ones, so their prefactors are only typical ones. On 919 calculated states, most of them outside that fit, it misses the free energy's thermal part by 12% on average (about 13-fold in a rate at 280 °C), and by far more with bulky ligands, so it's shifted to match a like calculated state where there is one. Every site is taken to cover 0.2 nm², to match the calculated one, to ignore its neighbours and to trap each molecule that strikes it while it's empty. Desorption follows from that by detailed balance. “At once” marks a constant over kT/h, about 10¹³ s⁻¹, where this theory fails and no spread is given. A reaction's rate is how fast an unreacted site is converted for good, if that were its only reaction. A product can fall back until its by-product leaves, or until a further step uses it up, which is assumed to take a second. Only the time that a site spends unreacted is counted, so a rate can exceed that step's. A layer's group that leaves as a molecule counts as lost only once it's in the gas. An H atom that splits off an arriving molecule on a metal is assumed not to return. The rate includes the wait for a molecule, so it can't exceed the collisions, and methods that all reach that limit may still differ on the barrier. Tunnelling, other conformers and a weakly bound molecule's free gliding are left out, so the spread isn't the whole error. These are single steps on an ideal face, and not rates of growth.", "celsius": [150, 250, 350], "pressures_Pa": {"precursor": 10, "inhibitor": 100, "co-reactant": 100}}, "surfaces": {"TiN(100)": {"is": "bare TiN(100)", "work_function_eV": {"r²SCAN+rVV10": 2.79}}, "Si₃N₄": {"is": "amorphous Si₃N₄ with 4.3 NH₂ and 4.3 NH per nm²", "note": "This is one patch of 1.2 nm² of one glass, whose sites differ from each other and from other patches'. Its top has tetrahedra that share an edge, which may be unusually reactive.", "slab's_band_edges_from_the_vacuum_eV": {"r²SCAN+rVV10": {"highest_filled": -4.53, "lowest_empty": -0.76}, "HSE06-D3(BJ)": {"highest_filled": -5.15, "lowest_empty": -0.75}}}}, "precursor_on_the_clean_surfaces": {"TiN(100)": {"whole_molecule": {"held_by": "1 bond between its Al and the face's N and 1 bond between its H and the face's Ti", "shortest_distances_Å": {"its Al to the face's N": 1.91, "its H to the face's Ti": 1.95}, "its_most_stretched_bond": "Al–H, by 6%", "bader_charge_of_the_bound_molecule_e": 0.07, "binding_energy_eV": {"r²SCAN+rVV10": -2.58, "rev-vdW-DF2": -2.23, "optB88-vdW": -2.31, "spread": "0.35 eV (14%)"}, "vibrations": "calculated", "desorption": {"log10_prefactor_per_second_at_250_C": 19.1, "log10_rate_constant_per_second": {"r²SCAN+rVV10": [-10.3, -4.6, -0.8], "rev-vdW-DF2": [-6.0, 2.0], "optB88-vdW": [-7.0, -2.0, 1.3]}}}, "fastest_reaction_by_r²SCAN+rVV10_at_250_C": {"equation": "AlHMe₂ → C₂H₆Al* + H*, by C–H scission, on the face's metal atoms", "doubts": ["Some of these results are doubtful; see the notes after them."], "sort": "scission of one of its C–H bonds on the face's metal atoms", "lengths_at_its_top_Å": {"C–H, parting": 1.79}, "bader_charge_of_the_gas's_atoms_at_its_end_e": -0.86, "reaction_energy_eV": {"r²SCAN+rVV10": -1.52, "rev-vdW-DF2": -0.99, "optB88-vdW": -1.16, "spread": "0.53 eV (35%)"}, "vibrations": "calculated", "log10_prefactor_per_second_at_250_C": 12.5, "notes_on_the_results": {"doubts": ["By r²SCAN+rVV10 at 250 °C its H could return within a second, so its rate holds only if that H is carried off."]}}, "other_reactions": [{"equation": "AlHMe₂ → C₂H₆Al* + H*, by C–H scission, with the H going to the face's N", "r²SCAN+rVV10": {"reaction_energy_eV": -1.17}, "notes_on_the_results": {"doubts": ["At 250 °C its product mostly falls back."]}}, {"equation": "AlHMe₂ → AlMe₂* + H*", "r²SCAN+rVV10": {"reaction_energy_eV": -1.1}, "notes_on_the_results": {"doubts": ["At 250 °C its product mostly falls back."]}}]}, "Si₃N₄": {"whole_molecule": {"held_by": "1 bond between its Al and the face's N", "shortest_distances_Å": {"its Al to the face's N": 2.03}, "bader_charge_of_the_bound_molecule_e": 0.01, "binding_energy_eV": {"r²SCAN+rVV10": -1.87, "rev-vdW-DF2": -1.7, "optB88-vdW": -1.84, "HSE06-D3(BJ)": -1.98, "ωB97M-V": -1.88, "spread": "0.28 eV (15%)"}, "vibrations": "calculated", "desorption": {"log10_prefactor_per_second_at_250_C": 18.8, "log10_rate_constant_per_second": {"r²SCAN+rVV10": [-2.0, 2.0, 4.7], "rev-vdW-DF2": [0.0, 3.6, 6.0], "optB88-vdW": [-1.6, 2.3, 4.9], "HSE06-D3(BJ)": [-3.3, 0.9, 3.8], "ωB97M-V": [-2.1, 1.9, 4.6], "spread": [3.3, 2.7, 2.2]}}}, "fastest_reaction_by_r²SCAN+rVV10_at_250_C": {"equation": "N–H* + AlHMe₂ → N–AlMe₂* + H₂", "sort": "exchange of its H with the face's N–H", "lengths_at_its_top_Å": {"N–H, parting": 1.41, "Al–H, parting": 1.77, "H–H, forming": 0.95, "Al–N, forming": 1.84}, "reaction_energy_with_the_by_product_in_the_gas_eV": {"r²SCAN+rVV10": -2.1, "rev-vdW-DF2": -1.93, "optB88-vdW": -2.04, "HSE06-D3(BJ)": -2.11, "ωB97M-V": -2.03, "spread": "0.18 eV (9%)"}, "desorption_barrier_of_the_by_product_eV": "The products lie under 0.1 eV higher apart than where the path ended, which may be a strained state.", "vibrations": "calculated", "log10_prefactor_per_second_at_250_C": 13.0}, "other_reactions": [{"equation": "N–H* + AlHMe₂ → N–AlHMe* + CH₄", "r²SCAN+rVV10": {"reaction_energy_with_the_by_product_in_the_gas_eV": -1.98}}]}}, "inhibitor_on_the_clean_surfaces": {"TiN(100)": {"whole_molecule": {"held_by": "1 bond between its S and the face's Ti", "shortest_distances_Å": {"its S to the face's Ti": 2.68}, "bader_charge_of_the_bound_molecule_e": -0.04, "binding_energy_eV": {"r²SCAN+rVV10": -1.06, "rev-vdW-DF2": -0.93, "optB88-vdW": -1.07, "spread": "0.14 eV (13%)"}, "vibrations": "calculated", "desorption": {"log10_prefactor_per_second_at_250_C": 17.6, "log10_rate_constant_per_second": {"r²SCAN+rVV10": [6.0, 8.3, 9.8], "rev-vdW-DF2": [7.6, 9.6, 10.8], "optB88-vdW": [5.9, 8.2, 9.7], "spread": [1.7, 1.4, 1.1]}}}, "fastest_reaction_by_r²SCAN+rVV10_at_250_C": {"equation": "BuSH → SBu* + H*, by S–H scission, with the H going to the face's N", "doubts": ["Some of these results are doubtful; see the notes after them."], "sort": "scission of its S–H bond at the face's N", "lengths_at_its_top_Å": {"S–H, parting": 1.55, "H–N, forming": 1.45}, "bader_charge_of_the_gas's_atoms_at_its_end_e": -0.27, "vibrations": "calculated and estimated", "log10_prefactor_per_second_at_250_C": 13.4, "notes_on_the_results": {"doubts": ["By r²SCAN+rVV10 at 250 °C its H could return within a second, so its rate holds only if that H is carried off."]}}, "other_reactions": [{"equation": "BuSH → SBu* + H*, by S–H scission, on the face's metal atoms"}, {"equation": "BuSH → SH* + C₄H₉*"}]}, "Si₃N₄": {"whole_molecule": {"held_by": "1 hydrogen bond between its H and the face's N and 1 hydrogen bond between its S and the face's H", "shortest_distances_Å": {"its H to the face's N": 2.03, "its S to the face's H": 2.5}, "bader_charge_of_the_bound_molecule_e": -0.04, "binding_energy_eV": {"r²SCAN+rVV10": -0.77, "rev-vdW-DF2": -0.71, "optB88-vdW": -0.87, "HSE06-D3(BJ)": -0.88, "ωB97M-V": -0.77, "spread": "0.17 eV (22%)"}, "vibrations": "calculated", "desorption": {"log10_prefactor_per_second_at_250_C": 17.4, "log10_rate_constant_per_second": {"r²SCAN+rVV10": [9.4, 10.9, 11.9], "rev-vdW-DF2": [10.1, 11.5, 12.4], "optB88-vdW": [8.2, 9.9, 11.1], "HSE06-D3(BJ)": [8.0, 9.8, 11.0], "ωB97M-V": [9.4, 10.9, 11.9], "spread": [2.1, 1.7, 1.4]}}}, "fastest_reaction_by_r²SCAN+rVV10_at_250_C": {"equation": "NH₂* + BuSH → SBu* + NH₃", "sort": "condensation of its S–H with the face's N–H group", "lengths_at_its_top_Å": {"S–H, parting": 2.42, "H–N, forming": 1.02, "Si–S, forming": 2.84}, "reaction_energy_with_the_by_product_in_the_gas_eV": {"r²SCAN+rVV10": -0.19, "rev-vdW-DF2": -0.22, "optB88-vdW": -0.29, "HSE06-D3(BJ)": -0.34, "ωB97M-V": -0.2, "spread": "0.15 eV (79%)"}, "the_same_with_the_product_settled_to_a_lower_form_which_the_rates_do_not_use_eV": {"r²SCAN+rVV10": -0.32, "rev-vdW-DF2": -0.33, "optB88-vdW": -0.42, "HSE06-D3(BJ)": -0.46, "ωB97M-V": -0.36, "spread": "0.14 eV (44%)"}, "desorption_barrier_of_the_by_product_eV": {"r²SCAN+rVV10": 0.54, "rev-vdW-DF2": 0.51, "optB88-vdW": 0.57, "HSE06-D3(BJ)": 0.56, "ωB97M-V": 0.55, "spread": "0.06 eV (11%)"}, "vibrations": "calculated", "log10_prefactor_per_second_at_250_C": 11.6}, "other_reactions": [{"equation": "BuSH → SBu* + H*, by S–H scission, opening one of the face's Si–N bonds", "notes_on_the_results": {"doubts": ["At 250 °C its product mostly falls back."]}}]}}, "inhibitor_layers": {"TiN(100)": {"form": "a layer of C₄H₉S from BuSH, held by S–Ti bonds (BuSH → C₄H₉S* + ½ H₂)", "doubts": ["Some of these results are doubtful; see the notes after them."], "molecules_in_the_cell": 10, "molecules_per_nm2": 5.6, "height_Å": 7.6, "bonds_to_the_face": {"S–Ti": {"for_each_molecule": 1.8, "mean_Å": 2.59}}, "share_of_the_face_hidden_from_above": 1.0, "widest_opening_from_above_Å": 0.1, "widest_opening_with_one_missing_Å": 0.3, "energy_of_adding_the_first_eV": {"r²SCAN+rVV10": -1.57, "rev-vdW-DF2": -1.33, "optB88-vdW": -1.49, "spread": "0.24 eV (15%)"}, "loss_by_heat": {"equation": "C₄H₉S* → C₄H₉* + S*", "doubts": ["Like thiolates on this face pass their alkyl to a neighbour's S, over far lower tops. No such path was calculated here, so the layer may go sooner than this.", "Some of these results are doubtful; see the notes after them."], "reaction_energy_eV": {"r²SCAN+rVV10": 2.25, "rev-vdW-DF2": 2.47, "optB88-vdW": 2.38, "spread": "0.22 eV (10%)"}, "vibrations": "calculated and estimated", "notes_on_the_results": {"doubts": ["By r²SCAN+rVV10 at 250 °C its product mostly falls back, so its rate of crossing is an upper limit on its decomposing by this path.", "A stretch of its way has no located saddle, and a higher one may lie there.", "In C₄H₉S* → C₄H₉* + S* nothing was followed to the gas. Its products lie where the path ended, which may be far above their lowest places. So the molecule may decompose nearly as fast as it crosses that top.", "The layer is crowded, in that its weakest molecule gains up to 0.6 eV less than a lone one in r²SCAN+rVV10. Any one molecule's loss can relieve that, so a fast loss may only thin the layer."]}}, "loss_by_H₂": {"equation": "C₄H₉S* + H₂ → BuSH + H* (one of its paths)", "doubts": ["Some of these results are doubtful; see the notes after them."], "vibrations": "calculated", "notes_on_the_results": {"doubts": ["A stretch of its way has no located saddle, and a higher one may lie there.", "This is of H₂'s binding. No bound state of the whole molecule was found.", "The layer is crowded, in that its weakest molecule gains up to 0.6 eV less than a lone one in r²SCAN+rVV10. Any one molecule's loss can relieve that, so a fast loss may only thin the layer."]}}, "notes_on_the_results": {"doubts": ["The program warned of the cell with 8 molecules (density in vacuum).", "The program warned of the cell with 10 molecules (density in vacuum).", "The program warned of the cell with 11 molecules (density in vacuum)."]}}, "Si₃N₄": {"height_Å": 4.0, "bonds_to_the_face": {"S–Si": {"for_each_molecule": 1.0, "mean_Å": 2.16}}, "share_of_the_face_hidden_from_above": 0.75, "widest_opening_with_one_missing_Å": 5.9, "face's_protons_left_in_the_cell": {"N–H": 9}, "energy_of_adding_the_first_eV": {"r²SCAN+rVV10": -0.42, "rev-vdW-DF2": -0.42, "optB88-vdW": -0.54, "HSE06-D3(BJ)": -0.61, "ωB97M-V": -0.45, "spread": "0.19 eV (45%)"}, "notes_on_the_results": {"doubts": ["By r²SCAN+rVV10 this form wouldn't be taken up in 100 s at 100 Pa and then stay for a second, between 100 and 300 °C, so the layer may not form."]}}}, "precursor_on_a_full_layer": {"TiN(100)": {"cell": "1.78 nm², with 300 atoms in the slab and its layer, 2×2 k-points and a cutoff of 510 eV", "not_searched": ["The clean face's reaction AlHMe₂ → AlMe₂* + H* wasn't searched here.", "The clean face's reaction AlHMe₂ → C₂H₆Al* + H*, by C–H scission, with the H going to the face's N wasn't searched here."], "whole_molecule": {"held_by": "no bond or hydrogen bond, going by distances", "shortest_distances_Å": {"its Al to an inhibitor's H": 2.28}, "height_of_its_Al_above_the_undisturbed_layer's_highest_heavy_atom_Å": 2.6, "bader_charge_of_the_bound_molecule_e": 0.01, "binding_energy_eV": {"r²SCAN+rVV10": -0.37, "rev-vdW-DF2": -0.32, "optB88-vdW": -0.44, "spread": "0.12 eV (32%)"}, "vibrations": "estimated", "desorption": {"log10_rate_constant_per_second": {"r²SCAN+rVV10": [12.7, "at once", "at once"], "rev-vdW-DF2": ["at once", "at once", "at once"], "optB88-vdW": [12.0, 12.7, "at once"]}}}, "other_reactions": [{"equation": "AlHMe₂ → C₂H₆Al* + H*, by C–H scission, with the H going to an inhibitor's S", "doubts": ["Some of these results are doubtful; see the notes after them."], "r²SCAN+rVV10": {"reaction_energy_eV": 0.92}, "notes_on_the_results": {"doubts": ["At 250 °C its product mostly falls back.", "Its saddle wasn't followed down to the reactants and the products.", "The search met a form of the layer that lies 0.61 eV below the one that it was given, and its energies count from that.", "The search moved inhibitors by up to 2.5 Å across the face, and the energies include that. No barrier to those moves was calculated, so the layer may block more than this shows.", "Other bonds changed too, or an inhibitor was pushed up, and the energies include that."]}}], "notes_on_the_results": {"doubts": ["The search met a form of the layer that lies 0.61 eV below the one that it was given, and its energies count from that."]}}, "Si₃N₄": "It wasn't calculated, since this layer isn't shown to stay at any of these temperatures, by any of the methods."}, "precursor_on_a_layer_with_one_molecule_missing": {"Si₃N₄": "It wasn't calculated, since this layer isn't shown to stay at any of these temperatures, by any of the methods."}, "comparison": {"about": "These are calculated steps on ideal slabs, and no forecast of whether or where a film grows, even where the methods agree. A rule that we built on such steps called 22 of 50 published cases of selective deposition rightly (44%), where always saying “no selectivity” gets 25. What follows comes from the same states as the rates above. The precursor's uptake is how often an empty site gains it for at least a second. Where the bound molecule stays that long, every collision is assumed to count, less any that a calculated saddle before that state turns back. Otherwise it's the collisions times the chance of its likeliest reaction that leaves its central atom there. It has a range where a product can fall back or carry that atom off, or where the whole molecule, if it ignored its neighbours, would fill most sites but leaves within a second, as the further step that uses that state up takes a second or no time. Where r²SCAN+rVV10 has a by-product leave within that second, its calculated exit is the further step, and gives no range. By our own criterion the inhibitor stays where a lone molecule takes the layer's form within 100 s at 100 Pa, and then can't return to the gas within a second. A form that loses an H to a metal, or an acidic one to a bare metallic nitride's N or a metal's adsorbed O (whose hop to the metal is assumed), stays instead unless it's over 0.2 eV uphill in free energy, with that H adsorbed or gone as H₂ at 0.1 Pa, and always where we lack the H's energy. The layer is then taken to be complete, unless heat removes one of its molecules, or takes one over the top of a scission on a metal (other than a β hydrogen's), within a second, which may only thin it, and the precursor then has no rate. Nor has it where a form that wouldn't last crosses such a top, or loses one of two fragments other than H, sooner than it returns to the gas. Otherwise, where no form stays the surface is taken to be clean, though a few molecules may still break there, and where only another form does, whose layer wasn't calculated, the precursor has no rate. A layer is full by our own cut-off on what a further molecule gains, and a missing molecule's site is as it was before the inhibitor came. Further bonds, cross-links and reactions of a molecule's leftover ligands are left out, and only a few sorts of loss were searched. A form that has given off a by-product is assumed not to return, though on a hydroxylated oxide it might, by taking a neighbouring OH's proton.", "the_inhibitor's_fate": {"TiN(100)": {"note": "These leave out a possible way of decomposing, which wasn't searched.", "r²SCAN+rVV10": ["stays", "stays", "stays"], "rev-vdW-DF2": ["stays", "stays", "stays"], "optB88-vdW": ["stays", "stays", "stays"]}, "Si₃N₄": {"r²SCAN+rVV10": ["reacts too slowly to stay", "reacts too slowly to stay", "reacts too slowly to stay"], "rev-vdW-DF2": ["reacts too slowly to stay", "reacts too slowly to stay", "reacts too slowly to stay"], "optB88-vdW": ["reacts too slowly to stay", "reacts too slowly to stay", "reacts too slowly to stay"], "HSE06-D3(BJ)": ["reacts too slowly to stay", "reacts too slowly to stay", "reacts too slowly to stay"], "ωB97M-V": ["reacts too slowly to stay", "reacts too slowly to stay", "reacts too slowly to stay"]}}, "log10_of_the_precursor's_uptake_on_TiN(100)_over_that_on_Si₃N₄": {"without the inhibitor": {"r²SCAN+rVV10": [0.0, 0.0, 0.0], "rev-vdW-DF2": [0.0, 0.0, "-3.3 to 0.0"], "optB88-vdW": [0.0, 0.0, "-2.6 to 0.0"], "spread": [0.0, 0.0, 3.3]}}, "at_250_C": {"the inhibitor": "By r²SCAN+rVV10, on TiN(100) the inhibitor stays, and on Si₃N₄ it reacts too slowly to stay. On TiN(100) the layer's form lasts only if the H that it loses is carried off. On TiN(100) the layer may decompose far sooner than calculated, by a scission that wasn't searched. On Si₃N₄ the inhibitor would react in about 10^4.7 s, so a longer dose or a slightly lower barrier would leave some of it.", "without the inhibitor": "By r²SCAN+rVV10, on TiN(100) the precursor binds by 2.6 eV and stays, and is assumed to be taken up at every collision, which is an upper limit, as any barrier on its way in is left out. On Si₃N₄ the precursor is taken up by reacting (N–H* + AlHMe₂ → N–AlMe₂* + H₂), at about 10^4 s⁻¹. Its calculated uptake is within tenfold on the two by all 3 methods. It's over 1 s⁻¹ on both by all 3 methods."}}, "run_times": {"about": "Measured hours of all the calculations that this pair draws on, most of which other records share. A card is a GPU.", "programs": ["dft", "dft", "PET-MAD-S 1.6.0", "simple-dftd3 1.7"], "r²SCAN+rVV10": {"core_hours": 2060.25}, "rev-vdW-DF2": {"core_hours": 199.11}, "optB88-vdW": {"core_hours": 221.31}, "HSE06-D3(BJ)": {"core_hours": 5.51, "card_hours": 0.07}, "ωB97M-V": {"core_hours": 38.89, "card_hours": 0.12}, "searches, and other runs": {"core_hours": 1116.65, "card_hours": 0.27}}}